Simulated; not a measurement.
{"formula": "Y2PdPt3In2", "space_group": "P3m1", "property": "Bader charges", "method": {"name": "r²SCAN, with Bader's analysis of the density", "program": "our DFT code", "known_error": "In our tests on over 100 crystals, our DFT code's and VASP's mean charges of an element differed by 0.01 e in the median, and by about 0.3 e at most, in perchlorates, where our DFT code's match a calculation with all the electrons."}, "notes": ["Sites are numbered by element in the order of the structure's list, and are given only where an element's atoms differ by 0.05 e or more.", "A Bader charge is not an oxidation state: in a salt it's usually smaller, and in an alloy it also counts how the atoms share the space.", "Our own script averages the atoms' charges, and gives any maximum of the density on a bond between two like atoms of a non-metal or metalloid to those atoms.", "Electrons between the atoms, as in an electride, count as an atom's unless the density has a maximum there.", "The values leave out spin–orbit coupling."], "values": {"mean_charges_e": {"Y": 1.81, "Pd": -0.82, "Pt": -1.3, "In": 0.55}, "charges_of_unlike_sites_e": {"Pt1": -1.33, "Pt2": -1.26, "Pt3": -1.32, "In1": 0.61, "In2": 0.49}, "mean_basin_volumes_Å3": {"Y": 14.8, "Pd": 21.1, "Pt": 24.5, "In": 18.7}}, "structure": {"cell": {"a": 4.553, "c": 8.999}, "sites": [["Y", "1a", 0, 0, 0], ["Y", "1b", "1/3", "2/3", 0.4949], ["Pd", "1a", 0, 0, 0.6612], ["Pt", "1a", 0, 0, 0.341], ["Pt", "1b", "1/3", "2/3", 0.1568], ["Pt", "1b", "1/3", "2/3", 0.8348], ["In", "1c", "2/3", "1/3", 0.2491], ["In", "1c", "2/3", "1/3", 0.7502]], "relaxed_in": "r²SCAN", "starting_structure": "a calculated one from the Open Quantum Materials Database"}, "ground_state": {"method": "r²SCAN", "program": "our DFT code", "energy_above_hull_meV_per_atom": 0, "magnetic_order": "none"}, "run_times": {"this_property": ["Our DFT code, r²SCAN single point with Bader charges (8 atoms, 726 k-points): 44 s on 4 vCPUs (AMD EPYC)."]}}